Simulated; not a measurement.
{"formula": "BiSI", "space_group": "Pnma", "property": "the band gap as a Kohn–Sham gap plus an explicit derivative discontinuity", "method": {"name": "the GLLB-SC potential, starting from the crystal as relaxed in r²SCAN+rVV10", "program": "GPAW 26.7.0", "run_in": "GLLB-SC", "in_general": "Kuisma and colleagues' potential (2010) models exact exchange, and jumps when an electron is added. It runs self-consistently on the ground state's structure, in any antiferromagnetic order, without spin–orbit coupling. Against measured gaps (Tran and Blaha's list, 2017), at measured cells, ours err by 0.35 eV without bias for 29 common s–p semiconductors. They average 0.8 eV too high for 19 wide-gap insulators, and 0.9 too low for four copper(I) compounds. GPAW gives the levels and the discontinuity, and our own scripts find the band edges. Any check in JDFTx uses pseudopotentials from an atomic solver of our own, since it can't read GPAW's files."}, "structure": {"cell": {"a": 8.578, "b": 4.174, "c": 10.357}, "sites": [["Bi", "4c", 0.1298, 0.25, 0.1232], ["S", "4c", 0.3409, 0.25, 0.4521], ["I", "4c", 0.5094, 0.25, 0.8287]], "relaxed_in": "r²SCAN+rVV10", "starting_structure": "a measured one from the Crystallography Open Database"}, "values": {"band_gap_in_GLLB-SC_in_eV": 3.16, "excess_of_the_least_direct_gap_over_the_band_gap_in_GLLB-SC_in_eV": 0.01}, "notes_on_the_results": {"notes": ["Band gap in GLLB-SC, by GPAW, on the structure that r²SCAN+rVV10 gave: 3.16 eV, indirect, from a point near k = (0, 0, 0.41) to a point near k = (0.25, 0, 0.41). At their nearest, the two edges' k-points lie 0.19 Å⁻¹ apart. The least direct gap is 3.17 eV, at a point near k = (0.21, 0, 0.39). Here k is in the reciprocal axes of the conventional cell.", "The Kohn–Sham levels lie 2.22 eV apart, and the derivative discontinuity raises the empty ones by 0.94 eV.", "Band gap in r²SCAN+rVV10 itself, by our DFT code in the ground state: 2.07 eV, indirect, from a point near k = (0, 0, 0.41) to a point near k = (0.25, 0, 0.42)."]}, "run_times": {"this_calculation": ["GPAW, GLLB-SC ground state and band-edge search (12 atoms, 36 k-points): 5.1 min on 16 vCPUs (AMD EPYC)."]}}